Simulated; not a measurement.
{"material": "amorphous SiO₂/largely crystalline HfO₂ with an oxide layer of 75% Lu and 25% Zr", "family": "dipole layers between amorphous silica and largely crystalline hafnia", "design": {"dopant": "Lu", "codopant": "Zr", "share": 25}, "added_cations_1e14_per_cm2": {"Lu": 5.44, "Zr": 1.81}, "method": "Learned potentials made this structure. NEP89 quenched the two films, and PET-MAD relaxed them, and then, with every mass set to 25 u, melted the middle of the stack at 5000 K, held it at 3200 K for 4.5 ps, cooled it to 1400 K in 9 ps and then to 100 K, and relaxed it. r²SCAN at 500 eV (PAW, Γ point, dipole correction) then relaxed it for up to 12 steps, towards 0.12 eV/Å. Atoms tagged 0 stayed where the potentials put them, and those tagged 2 moved as one body. The undoped stacks' and crystalline oxides' values were calculated beforehand in the DFT code, with the same PAW files. A threshold shift is the vacuum step of a blank, which is the same stack with a layer of HfO₂, less this stack's.", "check_against_measurements": "This method missed its check: for six elements, differences between mean shifts were 0.32 V off, where 0.25 was allowed and predicting no change gives 0.44. That supports a large change's direction, and not its size. The other quantities are unchecked. No measured shift was compared for Lu. No measured shift was compared for Zr.", "limits": "There is no silicon channel, gate metal or fixed charge, and the layer was put at the interface by hand. The potentials have no explicit long-range electrostatics. PET-MAD's energies favour large dipoles more than r²SCAN's do, so it probably exaggerates differences between layers. The slab's free faces can set its gap. The melt's height is fixed by an assumed volume for each oxide, which the added thickness mostly repeats.", "note": "This is one small glass. Its step scatters from glass to glass by 0.6 to 1.2 V, depending on the layer, so only the mean of many is a prediction. A state's shares are as the DFT code divides it among the atoms, and another division would give other shares.", "zero_of_the_shifts": "The blank only adds HfO₂ to HfO₂, which should shift nothing, yet its vacuum step lies 0.26 ± 0.05 V from that of the stack with no layer, for an unknown cause. So the zero of these shifts is unsure by about that much, and those from the blank were mostly more negative than the measured ones. This layer's mean shift is negative from the blank and positive from the stack with no layer, so the calculation doesn't show which way it moves a threshold.", "threshold_shift_of_all_cells_V": {"mean": -0.255, "standard_error": 0.071, "cells": 127, "mean_from_the_stack_with_no_layer": 0.009}, "r2SCAN": {"vacuum_step_hafnia_less_silica_eV": -2.106, "slab_gap_eV": 3.888, "highest_filled_state_shares": {"O": 0.9, "Si": 0.01, "Hf": 0.02, "Lu": 0.07, "Zr": 0.0}, "lowest_empty_state_shares": {"O": 0.42, "Si": 0.0, "Hf": 0.56, "Lu": 0.01, "Zr": 0.01}, "threshold_shift_V": 0.461, "largest_force_left_eV_per_angstrom": 0.026, "dopants": {"Lu": {"effective_coordination_number": 4.87, "oxygen_bond_angstrom": 2.149, "share_of_its_oxygens_on_Si": 0.4, "share_of_its_oxygens_on_Hf": 0.72}, "Zr": {"effective_coordination_number": 5.1, "oxygen_bond_angstrom": 2.083, "share_of_its_oxygens_on_Si": 0.4, "share_of_its_oxygens_on_Hf": 0.6}}, "Si_O_Si_bridges": 40, "oxygens_on_one_Si": 16, "O_O_bonds": 0}, "structure_from_the_learned_potentials": {"cell_angstrom": [10.5, 10.5, 29.0], "elements": "O O O O O O Si Si Si O O O Si O Si Si Si Si O O O O O Si O O O Si O O Si O O O Si O O O Si O O Si O O O O O Si Si O Si O O O O O Si O O Si O Si O Si Si Si O O Si O O O O Hf Hf O Hf Hf O O Hf O O O Hf O O O O O O O Hf O Hf O O O O O Hf Hf O O O Hf Hf Hf O Hf O Hf O O O Hf O Hf O O O O O Hf O O O O O Hf O O Hf O Hf O O O Hf O O Hf Hf O Lu O Zr Lu O O Lu Lu O O Lu O O O O O O Lu Zr O O", "tags": "110011000000110100011000011101011011011011000001000010111000010101010111122221121222212121222121212221222112111121121212212111122212111111112212111111111111111111111", "positions_angstrom": [[0.141, 3.488, 14.128], [6.367, 3.152, 12.707], [2.245, 6.961, 5.917], [9.739, 0.756, 5.13], [1.221, 1.656, 11.379], [7.704, 10.174, 9.431], [4.377, 3.445, 6.698], [8.325, 4.834, 6.479], [2.793, 5.748, 6.845], [3.972, 4.904, 6.066], [1.731, 2.239, 8.769], [9.006, 8.667, 5.458], [5.254, 8.859, 11.403], [4.3, 7.944, 10.441], [6.05, 4.673, 8.707], [8.586, 0.559, 10.469], [5.438, 9.182, 6.535], [8.047, 7.608, 6.255], [8.058, 1.578, 6.901], [6.713, 8.276, 11.827], [0.126, 5.489, 12.295], [2.16, 9.079, 7.668], [0.265, 2.458, 6.707], [9.608, 6.411, 8.49], [4.755, 3.789, 8.259], [6.708, 3.918, 9.996], [4.829, 5.952, 12.866], [0.847, 6.781, 13.015], [3.973, 8.956, 5.859], [4.394, 1.657, 13.58], [6.451, 1.424, 6.779], [6.838, 1.263, 14.779], [1.906, 0.284, 13.612], [10.213, 9.863, 7.338], [9.815, 4.85, 11.046], [0.215, 3.802, 10.227], [1.187, 9.284, 5.26], [5.659, 6.14, 9.214], [3.482, 7.779, 16.644], [9.506, 5.06, 7.591], [9.37, 6.042, 10.047], [5.786, 2.364, 14.018], [5.422, 9.258, 8.178], [1.712, 4.614, 7.317], [3.032, 2.526, 6.585], [6.487, 8.022, 6.128], [5.645, 2.652, 6.067], [4.139, 6.575, 9.58], [9.346, 2.083, 6.041], [3.34, 6.514, 8.158], [2.411, 8.58, 6.132], [6.914, 4.845, 7.326], [0.528, 6.524, 14.59], [8.411, 7.38, 7.864], [4.512, 9.104, 12.849], [9.797, 1.354, 9.703], [0.636, 2.244, 9.988], [0.404, 7.352, 8.261], [8.251, 6.157, 5.542], [1.647, 2.975, 7.339], [6.047, 0.08, 5.975], [3.425, 5.532, 12.222], [5.942, 1.275, 8.312], [7.252, 3.231, 11.36], [10.173, 9.781, 5.716], [6.104, 10.38, 9.143], [8.738, 3.546, 5.557], [5.37, 10.274, 10.584], [0.667, 8.96, 8.281], [7.608, 1.704, 11.041], [2.856, 4.151, 12.749], [8.336, 6.416, 13.503], [10.306, 6.744, 18.492], [1.954, 4.467, 22.337], [8.951, 4.461, 22.343], [0.202, 0.326, 22.046], [0.207, 7.051, 23.439], [7.106, 8.476, 19.252], [3.697, 8.908, 17.817], [7.205, 5.576, 22.059], [7.201, 2.615, 16.421], [7.205, 0.327, 22.052], [5.456, 5.907, 23.87], [0.186, 3.048, 21.855], [3.703, 1.798, 23.438], [5.176, 7.103, 19.522], [1.952, 0.658, 23.856], [4.162, 0.561, 16.074], [5.45, 3.095, 23.823], [3.756, 4.635, 18.143], [1.962, 8.351, 23.802], [3.721, 8.3, 21.85], [0.198, 1.799, 23.438], [8.723, 8.838, 17.396], [3.712, 7.053, 23.438], [2.177, 7.048, 19.725], [8.958, 8.348, 23.816], [8.771, 4.28, 20.042], [1.958, 5.911, 23.862], [1.945, 3.097, 23.805], [5.457, 9.712, 22.334], [8.906, 5.251, 17.869], [8.954, 0.653, 23.863], [3.706, 0.327, 22.044], [5.462, 8.349, 23.813], [7.234, 2.968, 19.735], [9.6, 0.236, 18.372], [5.456, 4.462, 22.346], [4.777, 6.736, 16.608], [4.807, 0.332, 17.887], [1.96, 9.526, 20.284], [5.494, 5.597, 18.32], [5.448, 0.652, 23.861], [7.063, 4.175, 17.982], [8.684, 1.607, 19.608], [7.201, 1.799, 23.445], [8.985, 9.287, 19.982], [8.953, 9.712, 22.336], [2.01, 7.106, 16.807], [8.96, 5.905, 23.867], [3.711, 3.048, 21.857], [0.63, 1.312, 18.583], [3.709, 5.575, 22.054], [0.48, 8.216, 19.724], [3.626, 1.166, 19.119], [9.197, 6.336, 16.217], [6.221, 1.854, 18.16], [8.944, 3.096, 23.821], [7.199, 3.046, 21.86], [1.955, 9.717, 22.33], [6.426, 9.506, 17.604], [0.203, 5.573, 22.053], [3.662, 8.457, 19.822], [0.1, 4.203, 17.969], [9.521, 5.044, 14.523], [9.419, 9.02, 14.95], [6.864, 8.696, 14.49], [5.465, 9.588, 20.094], [10.405, 7.902, 16.454], [8.568, 1.022, 16.775], [0.201, 8.298, 21.853], [7.209, 7.053, 23.445], [3.69, 10.393, 14.257], [7.211, 8.297, 21.855], [0.758, 9.986, 11.76], [2.397, 6.8, 12.641], [8.373, 8.292, 13.056], [1.77, 5.47, 18.359], [7.436, 6.64, 18.565], [8.584, 4.088, 11.771], [3.677, 3.109, 19.684], [0.082, 2.936, 19.683], [0.74, 9.442, 9.804], [0.561, 9.21, 17.968], [1.752, 2.549, 13.262], [3.435, 5.52, 10.585], [8.575, 3.981, 16.003], [1.876, 4.128, 20.166], [0.05, 8.106, 12.56], [9.116, 10.173, 11.745], [5.541, 4.185, 20.137], [5.229, 7.36, 14.243], [7.744, 9.81, 15.921], [3.595, 8.47, 15.178], [5.748, 3.404, 15.275]]}, "structure_after_r2SCAN": {"cell_angstrom": [10.5, 10.5, 29.0], "elements": "O O O O O O Si Si Si O O O Si O Si Si Si Si O O O O O Si O O O Si O O Si O O O Si O O O Si O O Si O O O O O Si Si O Si O O O O O Si O O Si O Si O Si Si Si O O Si O O O O Hf Hf O Hf Hf O O Hf O O O Hf O O O O O O O Hf O Hf O O O O O Hf Hf O O O Hf Hf Hf O Hf O Hf O O O Hf O Hf O O O O O Hf O O O O O Hf O O Hf O Hf O O O Hf O O Hf Hf O Lu O Zr Lu O O Lu Lu O O Lu O O O O O O Lu Zr O O", "tags": "110011000000110100011000011101011011011011000001000010111000010101010111122221121222212121222121212221222112111121121212212111122212111111112212111111111111111111111", "positions_angstrom": [[0.086, 3.507, 14.096], [6.182, 3.18, 12.526], [2.245, 6.961, 5.917], [9.739, 0.756, 5.13], [1.17, 1.679, 11.357], [7.675, 10.171, 9.397], [4.377, 3.445, 6.698], [8.325, 4.834, 6.479], [2.793, 5.748, 6.845], [3.972, 4.904, 6.066], [1.731, 2.239, 8.769], [9.006, 8.667, 5.458], [5.184, 8.884, 11.298], [4.211, 7.965, 10.376], [6.05, 4.673, 8.707], [8.558, 0.561, 10.419], [5.438, 9.182, 6.535], [8.047, 7.608, 6.255], [8.058, 1.578, 6.901], [6.657, 8.302, 11.618], [0.136, 5.445, 12.216], [2.16, 9.079, 7.668], [0.265, 2.458, 6.707], [9.608, 6.411, 8.49], [4.755, 3.789, 8.259], [6.803, 3.904, 9.916], [4.807, 5.931, 12.742], [0.787, 6.766, 12.942], [3.973, 8.956, 5.859], [4.132, 1.694, 13.354], [6.451, 1.424, 6.779], [6.571, 1.267, 14.521], [1.75, 0.267, 13.574], [10.213, 9.863, 7.338], [9.764, 4.826, 11.004], [0.13, 3.786, 10.147], [1.187, 9.284, 5.26], [5.633, 6.11, 9.272], [3.199, 7.814, 16.422], [9.506, 5.06, 7.591], [9.314, 6.039, 10.038], [5.531, 2.387, 13.788], [5.422, 9.258, 8.178], [1.712, 4.614, 7.317], [3.032, 2.526, 6.585], [6.487, 8.022, 6.128], [5.645, 2.652, 6.067], [4.106, 6.561, 9.574], [9.346, 2.083, 6.041], [3.34, 6.514, 8.158], [2.411, 8.58, 6.132], [6.914, 4.845, 7.326], [0.357, 6.528, 14.49], [8.411, 7.38, 7.864], [4.439, 9.115, 12.739], [9.773, 1.338, 9.654], [0.602, 2.239, 9.953], [0.404, 7.352, 8.261], [8.251, 6.157, 5.542], [1.647, 2.975, 7.339], [6.047, 0.08, 5.975], [3.367, 5.519, 12.176], [5.942, 1.275, 8.312], [7.228, 3.222, 11.306], [10.173, 9.781, 5.716], [6.08, 10.389, 9.126], [8.738, 3.546, 5.557], [5.295, 10.326, 10.538], [0.667, 8.96, 8.281], [7.599, 1.692, 11.044], [2.801, 4.163, 12.743], [8.283, 6.395, 13.221], [9.978, 6.76, 18.227], [1.593, 4.511, 22.059], [8.59, 4.504, 22.065], [-0.159, 0.369, 21.767], [-0.154, 7.094, 23.16], [6.764, 8.492, 19.005], [3.409, 8.949, 17.579], [6.844, 5.62, 21.78], [6.904, 2.635, 16.188], [6.844, 0.371, 21.774], [5.095, 5.95, 23.591], [-0.175, 3.091, 21.576], [3.342, 1.841, 23.16], [4.856, 7.132, 19.289], [1.591, 0.701, 23.577], [4.025, 0.587, 15.88], [5.09, 3.139, 23.544], [3.435, 4.673, 17.868], [1.601, 8.394, 23.523], [3.36, 8.343, 21.572], [-0.163, 1.842, 23.159], [8.446, 8.856, 17.13], [3.351, 7.096, 23.159], [1.835, 7.058, 19.463], [8.596, 8.391, 23.537], [8.432, 4.328, 19.784], [1.597, 5.954, 23.583], [1.584, 3.141, 23.526], [5.096, 9.756, 22.055], [8.577, 5.295, 17.578], [8.592, 0.696, 23.585], [3.345, 0.371, 21.765], [5.101, 8.392, 23.535], [6.915, 3.009, 19.478], [9.286, 0.268, 18.118], [5.096, 4.505, 22.068], [4.501, 6.779, 16.399], [4.548, 0.348, 17.73], [1.614, 9.543, 20.013], [5.184, 5.618, 18.093], [5.087, 0.696, 23.583], [6.749, 4.203, 17.71], [8.353, 1.638, 19.355], [6.84, 1.842, 23.167], [8.639, 9.314, 19.729], [8.592, 9.755, 22.058], [1.746, 7.137, 16.61], [8.599, 5.949, 23.589], [3.35, 3.092, 21.578], [0.306, 1.352, 18.312], [3.348, 5.618, 21.775], [0.134, 8.234, 19.458], [3.289, 1.204, 18.873], [8.882, 6.363, 15.938], [5.919, 1.889, 17.945], [8.583, 3.139, 23.543], [6.838, 3.089, 21.582], [1.594, 9.76, 22.052], [6.16, 9.53, 17.362], [-0.158, 5.617, 21.774], [3.299, 8.454, 19.556], [-0.24, 4.225, 17.677], [9.364, 5.006, 14.309], [9.217, 9.072, 14.722], [6.708, 8.604, 14.293], [5.106, 9.643, 19.799], [10.12, 7.917, 16.212], [8.271, 1.057, 16.531], [-0.16, 8.342, 21.574], [6.848, 7.096, 23.166], [3.554, 10.396, 14.098], [6.85, 8.34, 21.577], [0.694, 9.999, 11.736], [2.365, 6.788, 12.663], [8.278, 8.267, 12.847], [1.438, 5.483, 18.071], [7.104, 6.673, 18.286], [8.563, 4.056, 11.803], [3.338, 3.146, 19.404], [-0.268, 2.975, 19.401], [0.729, 9.46, 9.787], [0.258, 9.231, 17.728], [1.712, 2.546, 13.253], [3.339, 5.521, 10.548], [8.264, 3.986, 15.716], [1.528, 4.166, 19.886], [0.002, 8.074, 12.43], [9.063, 10.152, 11.68], [5.208, 4.233, 19.868], [5.02, 7.364, 14.131], [7.486, 9.831, 15.663], [3.328, 8.498, 14.968], [5.445, 3.4, 15.059]]}, "run_times": ["melt and quench of 2 cells with the learned potential PET-MAD, 64 runs (165 atoms): 2,137 to 4,841 s each on 4 vCPUs (AMD EPYC, Intel Xeon).", "r²SCAN relaxation, 127 runs (165 atoms): 140 to 736 s each on 16 vCPUs (AMD EPYC, Intel Xeon).", "HSE06 single point, 4 runs (165 atoms): 404 to 910 s each on 16 vCPUs (AMD EPYC, Intel Xeon)."]}